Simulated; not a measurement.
{"series": "Zn adatoms on Cu(111), with a pseudomorphic cap beneath them", "what_changes": "the cap", "about": "These values are gathered from the members' own records, and the series may have further members that aren't given here. A pair of members is compared in the methods that have both. The methods disagree on it if two put it in opposite orders, each by more than any stated margin, and it's otherwise too close to tell if one is within that margin. Signs are counted likewise. A percentage is null where the mean size is within the margin. Agreement between methods doesn't show that they're right.", "quantities": [{"quantity": "barrier for hopping, in the easiest direction, in eV", "methods_and_checks": [{"for": ["none"], "about": "Plane-wave PAW in the DFT code. Sites and paths were searched on a learned potential that was corrected to each member's first method, and were converged in every semilocal one, while any hybrid's values are single points. A barrier for hopping is the highest saddle on the lowest route that was found from the adatom's lowest site to a copy of it, less that site's energy. On flat faces, mostly of metals, r²SCAN+rVV10's barriers have a median error of 26% against 87 measurements, which misses our mark of 20%."}, {"for": ["1 Zn layer", "2 Zn layers"], "about": "Plane-wave PAW in the DFT code. Sites and paths were searched on a learned potential that was corrected to each member's first method, and were converged in every semilocal one, while any hybrid's values are single points. A barrier for hopping is the highest saddle on the lowest route that was found from the adatom's lowest site to a copy of it, less that site's energy. On flat faces, mostly of metals, r²SCAN+rVV10's barriers have a median error of 26% against 87 measurements, which misses our mark of 20%. No strained, capped, alloyed or partly covered metal was among them."}], "members": [{"member": "none", "r²SCAN+rVV10": 0.055, "PBEsol": 0.055, "RPBE": 0.044}, {"member": "1 Zn layer", "r²SCAN+rVV10": 0.024, "PBEsol": 0.024, "RPBE": 0.002}, {"member": "2 Zn layers", "r²SCAN+rVV10": 0.008, "PBEsol": 0.01, "RPBE": 0.032}], "agreement": {"margin": 0.02, "all methods": {"on_each_member's_sign": {"agree": 1, "disagree": 0, "too_close_to_tell": 2}, "on_each_pair's_order": {"agree": 1, "disagree": 0, "too_close_to_tell": 2}}, "PBEsol against r²SCAN+rVV10": {"on_each_member's_sign": {"agree": 2, "disagree": 0, "too_close_to_tell": 1}, "on_each_pair's_order": {"agree": 2, "disagree": 0, "too_close_to_tell": 1}, "mean_difference": 0.000667, "mean_absolute_difference_as_percent_of_the_mean_size": 2.3, "mean_absolute_difference_in_changes_between_members_as_percent_of_their_mean_size": 4.3}, "RPBE against r²SCAN+rVV10": {"on_each_member's_sign": {"agree": 1, "disagree": 0, "too_close_to_tell": 2}, "on_each_pair's_order": {"agree": 1, "disagree": 0, "too_close_to_tell": 2}, "mean_difference": -0.003, "mean_absolute_difference_as_percent_of_the_mean_size": 65.5, "mean_absolute_difference_in_changes_between_members_as_percent_of_their_mean_size": 97.9}}}, {"quantity": "adsorption energy, in eV", "methods_and_checks": ["Plane-wave PAW in the DFT code. Sites and paths were searched on a learned potential that was corrected to each member's first method, and were converged in every semilocal one, while any hybrid's values are single points. An adsorption energy is from the clean slab and the free atom, and is negative where the atom binds. Against 26 measured adsorption energies of metal atoms, nearly all on metals, r²SCAN+rVV10's median error is 26% (0.53 eV; always guessing the measured median gives 15%), and it binds too strongly in 21. That misses our mark of 10%."], "members": [{"member": "none", "r²SCAN+rVV10": -1.523, "PBEsol": -1.413, "RPBE": -0.73}, {"member": "1 Zn layer", "r²SCAN+rVV10": -0.599, "PBEsol": -0.547, "RPBE": -0.014}, {"member": "2 Zn layers", "r²SCAN+rVV10": -0.423, "PBEsol": -0.37, "RPBE": -0.047}], "agreement": {"margin": 0.02, "all methods": {"on_each_member's_sign": {"agree": 2, "disagree": 0, "too_close_to_tell": 1}, "on_each_pair's_order": {"agree": 2, "disagree": 1}}, "PBEsol against r²SCAN+rVV10": {"on_each_member's_sign": {"agree": 3, "disagree": 0}, "on_each_pair's_order": {"agree": 3, "disagree": 0}, "mean_difference": 0.0717, "mean_absolute_difference_as_percent_of_the_mean_size": 8.4, "mean_absolute_difference_in_changes_between_members_as_percent_of_their_mean_size": 5.3}, "RPBE against r²SCAN+rVV10": {"on_each_member's_sign": {"agree": 2, "disagree": 0, "too_close_to_tell": 1}, "on_each_pair's_order": {"agree": 2, "disagree": 1}, "mean_difference": 0.585, "mean_absolute_difference_as_percent_of_the_mean_size": 68.9, "mean_absolute_difference_in_changes_between_members_as_percent_of_their_mean_size": 37.9}}}]}